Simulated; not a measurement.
{"property": "core-level binding energies and their shifts (XPS)", "surface": "bare InAs(110)", "species": "What this step leaves on the surface.", "step": "Dissociative adsorption, on bare InAs(110): H₂S dissociates at a bond to H", "equation": "H₂S → SH* + H*", "notation": "A star marks what is bound to the surface.", "molecules": ["H₂S, hydrogen sulfide"], "structure_from": "r²SCAN+rVV10 in our DFT code relaxed it, after a search with a learned potential. In that functional the step's energy is -0.83 eV, where a negative one is downhill. That doesn't show that the step occurs, and the product may have lower forms.", "series": ["Core levels after a step on several surfaces: H₂S dissociates at a bond to H, changing the surface", "Core levels after a step on bare InAs(110): HY dissociates at a bond to H, changing the molecule HY"], "slab": "The slab was cut from the bulk crystal, with 5 atomic layers and a bare, relaxed back. The lowest 2 are held. Here its cell has 30 In, 30 As, S and 2 H in all, on 1.57 nm², which makes 0.64 of the added species per nm².", "definition": "A binding energy is the energy that takes one electron out of that atom's core shell, with the other electrons relaxed and the nuclei held, as in the main line of an X-ray photoelectron spectrum (XPS). It counts from the clean face's vacuum level, with the substrate's own lines held where they are on the clean face, as spectra are aligned in practice. A measured spectrum counts from the sample's Fermi level, and so lies several eV lower, so it's the distances between the lines here, the substrate's included, that compare with one. A shift is this line less the other, so that a positive one is a higher binding energy. Its initial-state part is the change in the depth of the shell's Kohn–Sham level without a hole, and its final-state part is the rest, which is negative where the hole is better screened. Satellites, multiplets and vibrations are left out.", "method": "Plane-wave PAW DFT in VASP 6.6.1, in r²SCAN, HSE06 and PBEsol, all on that one structure, with a cutoff of 450 eV, real-space projectors, Gaussian smearing of 0.05 eV, a shifted 2×2 mesh, and the Coulomb kernel cut off across the vacuum. The PAW files are In_d, As_GW, S_GW and H. Each energy is the difference of two self-consistent total energies, with and without the hole (ΔSCF). The hole is spherical and has no spin, and the rest of the core is frozen. The runs have no spin. The electron leaves the slab. Our own classical correction turns the thin slab, with a hole in every cell, into a thick solid with one hole. It treats the hole as a charge in a layered dielectric (after Komsa and Pasquarello, Phys. Rev. Lett. 110, 095505, 2013), whose permittivity is the slab's own answer to a field in r²SCAN. With a hole the bands' fillings are held, with few or no empty bands, so VASP's warnings of too few bands and of their order are expected. The energy is minimised until a step gains under 3 meV, or for at most 16 steps (twice, if those still gain over 30), in PBEsol from the ground state's orbitals, and then in each other functional from the last one's. That aims at the state which grows out of the ground state, though where the hole pulls an empty level down, electrons can drift into it. HSE06 took one point of that mesh, plus r²SCAN's change from there to the whole mesh. Charges are Bader's, from critic2, and count the hole's own. They're only a rough guide to a shift, since a hole makes its atom's basin swell, and the border between two atoms of one element moves easily. So a species' gain of Bader electrons overstates what the hole draws from the slab, most of all where its atom is bonded to the surface. A bond here is a distance within about 0.4 Å of the sum of two covalent radii.", "scale": "The calculation gives only differences, so each functional is made to match one measured line of each element, which no shift depends on: S 2p3/2 at 170.2 eV in H2S gas (as given by Jolly, 1980); In 3d5/2 at 443.9 eV from the Fermi level in indium (as given by the X-Ray Data Booklet), with HSE06 made to match r²SCAN on InMe3 gas instead; As 3d5/2 at 41.7 eV from the Fermi level in arsenic (as given by the X-Ray Data Booklet), with HSE06 made to match r²SCAN on AsH3 gas instead. ", "known_errors": "Our lab check was on bare and ended faces of Si, Ge, diamond and SiC, small organic molecules on Si and Ge, and bare III–V faces. r²SCAN missed 31 measured shifts between two lines of one element in one sample by 0.12 eV on average, or 25% of their mean size (HSE06 by 0.12 eV and PBEsol by 0.14 eV), and by 0.6 at most, and had the right sign in 24 of the 25 of 0.2 eV or more. It missed 6 distances between lines of unlike elements by 0.17 eV on average, or 0.06% (HSE06 by 0.16 eV and PBEsol by 0.24 eV), and by 0.3 at most. In a change of those from one species or surface to another it missed by 0.23 eV, or 25% of the changes' mean size. That met our own marks. It had no case like this one, with such a species on this sort of substrate, so these values' errors may be larger. The scale of In and As is set in a metallic crystal, and carries over to other materials less well. On such scales r²SCAN's binding energies of gases were off from measurements by -0.1 to +0.1 eV for Sn, -1.2 to -0.3 eV for Ti, -1.1 to -0.3 eV for Cr, +0.3 to +0.4 eV for Fe and +0.2 to +0.9 eV for Co (at most 0.3%), and no other element was tested. A distance between such a line and another element's has that error too, and shifts between like compounds should be surer. On the molecules by which we chose the PAW files, r²SCAN's shifts differed on average from those of all-electron PySCF, whose whole core relaxes, by 0.29 eV for S (6%; 6 molecules; 0.05 eV in the final-state part alone), 0.04 eV for In (2%; 3 molecules; 0.08 eV in the final-state part alone) and 0.07 eV for As (3%; 3 molecules; 0.03 eV in the final-state part alone). In tests on a few insulators and semiconductors, a line moved by 0.03 eV on average and 0.16 at most with the holes twice as far apart, at the same coverage (21 holes, in PBEsol); by 0.03 eV on average and 0.10 at most with a thicker slab (9 holes, in PBEsol); by 0.01 eV on average and 0.08 at most with a finer k-mesh (15 holes, in PBEsol); by 0.03 eV on average and 0.13 at most with a cutoff of 600 eV and exact projectors (9 holes, in r²SCAN). Between our thin slabs of one compound, the distance of the substrate's own lines from each other varies by up to about 0.4 eV (0.7 in SrTiO₃). No shift of a surface species from a free molecule was checked against measurements, and such a one also has the error of the face's vacuum level. The lines are for this coverage, and include the field of the species in the other cells. In three PBEsol tests outside metals, a quarter of the coverage moved a line by 0.14 to 0.37 eV, or 14 to 27% of the species' change to the vacuum level. A line also depends on its structure: bonds 0.02 Å shorter moved one molecule's Hf 4f by 0.22 eV.", "substrate": {"about": "Its own lines are of a hole on one atom near the clean slab's middle, which is only 5 Å under its outermost atoms, moved by their initial-state shifts to the mean of that element's atoms there.", "binding_energy_eV": {"In 3d5/2": {"r²SCAN": 449.02, "HSE06": 448.98, "PBEsol": 448.92}, "As 3d5/2": {"r²SCAN": 45.34, "HSE06": 45.39, "PBEsol": 45.45}}, "electronic_permittivity_in_the_slab's_middle_in_r²SCAN": 12.0, "change_of_the_vacuum_level_from_the_clean_face's_in_r²SCAN_eV": 0.27}, "lines": [{"line": "S 2p3/2", "atom": "S1", "which_is": "S in SH, bonded to H, and to In of the surface", "atoms_like_it_with_itself": 1, "bond_lengths_ang": {"H": [1.35], "surface In": [2.43]}, "height_over_the_clean_face's_outermost_heavy_atom_ang": 1.8, "binding_energy_eV": {"r²SCAN": 166.01, "HSE06": 165.97, "PBEsol": 166.07}, "shifts": [{"from": "free H2S's S bonded to 2 H", "eV": {"r²SCAN": -4.19, "HSE06": -4.23, "PBEsol": -4.13}, "initial-state_part_in_r²SCAN_eV": -0.98, "final-state_part_in_r²SCAN_eV": -3.21}], "in_r²SCAN": {"bader_charge_without_and_with_the_hole_e": [-0.47, -0.27], "species'_gain_of_bader_electrons_with_the_hole": 0.44, "correction_for_the_hole's_images_already_included_eV": 2.09}}, {"line": "In 3d5/2", "atom": "In2", "which_is": "surface In bonded to 3 As, and to S of the species", "atoms_like_it_with_itself": 1, "bond_lengths_ang": {"As": [2.62, 2.65, 2.75], "species S": [2.43]}, "height_over_the_clean_face's_outermost_heavy_atom_ang": -0.2, "binding_energy_eV": {"r²SCAN": 448.96, "HSE06": 448.93, "PBEsol": 448.89}, "shifts": [{"from": "the substrate's own line", "eV": {"r²SCAN": -0.06, "HSE06": -0.05, "PBEsol": -0.03}, "initial-state_part_in_r²SCAN_eV": -0.33, "final-state_part_in_r²SCAN_eV": 0.27}], "in_r²SCAN": {"bader_charge_without_and_with_the_hole_e": [0.93, 1.05], "correction_for_the_hole's_images_already_included_eV": 1.94}}, {"line": "As 3d5/2", "atom": "As3", "which_is": "surface As bonded to H and 3 In", "atoms_like_it_with_itself": 1, "bond_lengths_ang": {"H": [1.51], "In": [2.63, 2.65, 2.75]}, "height_over_the_clean_face's_outermost_heavy_atom_ang": -0.4, "binding_energy_eV": {"r²SCAN": 45.96, "HSE06": 45.99, "PBEsol": 45.98}, "shifts": [{"from": "the substrate's own line", "eV": {"r²SCAN": 0.62, "HSE06": 0.6, "PBEsol": 0.53}, "initial-state_part_in_r²SCAN_eV": 0.2, "final-state_part_in_r²SCAN_eV": 0.42}], "in_r²SCAN": {"bader_charge_without_and_with_the_hole_e": [-0.34, -0.4], "correction_for_the_hole's_images_already_included_eV": 1.89}}], "agreement_of_the_functionals": {"shifts_whose_sign_they_agree_on": 2, "shifts_whose_sign_they_disagree_on": 0, "other_shifts_within_0.1_eV_of_zero_in_one_or_more": 1, "their_mean_span": "0.08 eV, or 5% of the shifts' mean size"}, "clean_face's_top_atoms'_binding_energies_in_r²SCAN_eV": ["As bonded to 3 In, 0.0 Å deep: 45.21", "In bonded to 3 As, 0.7 Å deep: 449.32"], "structure": {"about": "In Å, with z along the outward normal. The atoms with lines are numbered, and the rest of the species and the slab's nearest atoms follow.", "cell_ang": [[12.903, 0.0, 0.0], [0.0, 12.165, 0.0], [0.0, 0.0, 21.0]], "atoms": ["S1 0.00 0.00 0.00", "In2 -0.19 1.36 -2.01", "As3 2.18 2.73 -2.23", "H 0.91 -0.83 -0.55", "H 2.37 3.68 -1.07", "As -2.08 3.15 -1.75", "In 4.58 1.72 -2.54", "In 2.23 4.44 -4.26", "As 0.07 -0.12 -4.19", "As 2.24 -3.00 -1.80"]}, "run_times": ["the ground state of a slab in VASP, in PBEsol and then r²SCAN, with its answer to a field (63 atoms): 736 s on 16 vCPUs (Intel Xeon).", "the ground state of a slab in VASP, in PBEsol and then r²SCAN and then HSE06 (63 atoms): 1,063 s on 16 vCPUs (Intel Xeon).", "a core hole of a slab in VASP, in PBEsol and then r²SCAN, 3 runs (63 atoms): 355 to 513 s each on 16 vCPUs (AMD EPYC, Intel Xeon).", "a core hole of a slab in VASP, in PBEsol and then r²SCAN and then HSE06, 3 runs (63 atoms): 1,013 to 1,765 s each on 16 vCPUs (AMD EPYC, Intel Xeon)."]}